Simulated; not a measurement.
{"formula": "C12H24Br2FeN24O6", "space_group": "P-1", "property": "surface energy and band edges", "of": {"face": "(1 0 1)", "terminations": ["H, with HBr (out of HNBr) at 0.21 Å, C at 0.47 Å, CH at 0.58 Å, 2 N (out of HN2) at 0.70 Å, 3 N (out of 4 N) at 0.89 Å and N at 1.05 Å beneath it as cut", "N (out of 4 N), with H (out of HN2) at 0.13 Å, C at 0.45 Å, N (out of HNBr) at 0.63 Å and H at 1.11 Å beneath it as cut"]}, "method": {"name": "r²SCAN+rVV10 on a slab, with HSE06 for the band edges that are marked so", "program": "dft", "known_error": "In our tests on ten faces, ionisation energies were on average 0.4 eV off in HSE06 and 0.8 in r²SCAN, and up to 1.1 and 1.7 too low (MgO), and seven faces' affinities 0.3 and 0.4 eV off on average, and up to 0.9 and 1.2; the surface energy is untested."}, "notes": ["The slab has no spin, so any moment that Fe would take up at the face is left out.", "Layers, chains or molecules can stay where the learned potential left them, with forces under the limit, so the outer atoms' moves are unsure.", "The cut isn't flat, but goes round some atoms.", "The slab's two sides differ, so its energy and stress are their means, and any pair of numbers is in the order of the terminations.", "The slab is bare and stoichiometric. A learned potential (PET-OMat) chose its cut and starting positions, from which r²SCAN+rVV10 relaxed it, with its middle held. A reconstruction may have been missed."], "caution": "Some of these results are doubtful; see the notes after them.", "structure": {"cell": {"a": 7.188, "b": 8.122, "c": 12.306, "alpha": 77.65, "beta": 75.57, "gamma": 88.95}, "sites": [["Fe", "1a", 0, 0, 0], ["C", "2i", 0.0678, 0.9676, 0.6705], ["C", "2i", 0.1343, 0.1638, 0.7538], ["C", "2i", 0.2656, 0.2662, 0.01], ["C", "2i", 0.4689, 0.7864, 0.1089], ["C", "2i", 0.4751, 0.1516, 0.2816], ["C", "2i", 0.4868, 0.6215, 0.655], ["O", "2i", -0.0025, 0.5104, 0.1349], ["O", "2i", 0.0794, 0.4425, 0.3411], ["O", "2i", 0.1481, 0.7951, 0.9971], ["N", "2i", 0.0063, 0.0833, 0.2199], ["N", "2i", 0.0379, 0.0397, 0.8333], ["N", "2i", 0.1589, 0.1228, 0.6501], ["N", "2i", 0.2365, 0.1309, 0.9732], ["N", "2i", 0.2717, 0.2199, 0.5514], ["N", "2i", 0.2959, 0.1409, 0.4729], ["N", "2i", 0.3785, 0.6029, 0.7591], ["N", "2i", 0.4013, 0.7471, 0.7989], ["N", "2i", 0.4174, 0.2247, 0.3743], ["N", "2i", 0.4052, 0.0971, 0.8978], ["N", "2i", 0.4493, 0.54, 0.034], ["N", "2i", 0.4516, 0.322, 0.9598], ["H", "2i", 0.0307, 0.6034, 0.5951], ["H", "2i", 0.0405, 0.4864, 0.2067], ["H", "2i", 0.0645, 0.9009, 0.6039], ["H", "2i", 0.0866, 0.6849, 0.0428], ["H", "2i", 0.1405, 0.5188, 0.8378], ["H", "2i", 0.1329, 0.5332, 0.3668], ["H", "2i", 0.1904, 0.2791, 0.7652], ["H", "2i", 0.1624, 0.3278, 0.0668], ["H", "2i", 0.2356, 0.7806, 0.924], ["H", "2i", 0.3223, 0.7733, 0.1598], ["H", "2i", 0.4245, 0.0274, 0.2811], ["H", "2i", 0.5064, 0.5313, 0.6006], ["Br", "2i", 0.2617, 0.7338, 0.4312]], "relaxed_in": "r²SCAN+rVV10", "starting_structure": "a measured one from the Crystallography Open Database", "slab": {"atoms": 207, "thickness_A": 20.3, "surface_cell": {"a": 8.12, "b": 12.61, "gamma": 78.6}}}, "values": {"mean_surface_energy_J_per_m2": 0.33, "ionisation_energy_eV": [5.04, 4.81], "electron_affinity_eV": [4.41, 4.17], "ionisation_energy_hse06_eV": [5.97, 5.63], "electron_affinity_hse06_eV": [4.06, 3.71], "mean_tensile_surface_stress_averaged_over_directions_N_per_m": 0.3, "outer_atoms_move_out_from_slab_middle_A": [{"H": -0.1}, {"N": -0.28}]}, "ground_state": {"method": "r²SCAN+rVV10", "program": "dft", "energy_above_hull_meV_per_atom": 339, "magnetic_order": "none"}, "notes_on_the_results": {"notes": ["Relaxing moves H atoms by up to 1.2 Å, so the values are of a face that has rearranged, and may no longer end as it was cut.", "The band edges in HSE06 rest on its gap for the crystal, of 1.91 eV. If this gap lies between the filled and the empty d levels of Fe, HSE06 may overstate it, since in pyrite it sets such levels over 1 eV farther apart than GW does (Zhang and Jiang, 2021, Front. Chem. 9, 747972).", "The cut breaks 1.0 Fe–N (1.94 Å) bonds per nm², besides 1.0 H–Br (2.26 Å) contacts and 1.0 H···Br (2.33 Å) and 1.0 H···O (1.71 Å) hydrogen bonds, for the two new faces together.", "Another cut of this face, which the learned potential puts about as low or lower, wasn't calculated to the end or failed a check.", "The remaining notes are on the crystal's structure and ground state.", "Its volume ends 6% smaller than in the measured structure from which it began. The calculation leaves out thermal and zero-point expansion.", "At its size, the gap in r²SCAN+rVV10 is typically 20 to 40% too narrow, by our tests, and can be under half the real one."]}, "run_times": {"this_property": ["The learned potential PET-OMat, first guess at the structure, which DFT may not use (69 atoms): 41 s on 4 vCPUs (AMD EPYC).", "The learned potential PET-OMat, screening and relaxations of candidate slabs, 6 runs: from 11 s (at most 128 atoms) to 17 min (at most 200 atoms, 7 faces) on 16 vCPUs, summing to 45 min.", "r²SCAN+rVV10 single point, 20 runs: from 29 s (69 atoms, 60 k-points) to 15 min (207 atoms, 32 k-points, cell with vacuum) on 16 vCPUs, summing to 70 min.", "r²SCAN+rVV10 relaxation in a fixed cell, 8 runs (cell with vacuum): from 2.5 min (138 atoms, 6 k-points, 12 steps) to 8.3 min (138 atoms, 8 k-points, 34 steps) on 16 vCPUs (Intel Xeon), summing to 32 min.", "r²SCAN+rVV10 single point with band energies, 5 runs: from 21 s (69 atoms, 36 k-points, bands at 1 k-point) to 6.9 min (207 atoms, 12 k-points, bands at 17 k-points, cell with vacuum) on 16 vCPUs (Intel Xeon), summing to 14 min.", "HSE06 single point with band energies (69 atoms, 18 k-points, bands at 1 k-point): 79 s on 32 vCPUs (Intel Xeon).", "HSE06 single point, 3 runs (138 atoms, 4 k-points, cell with vacuum): 5.4 to 5.9 min each on 16 vCPUs (Intel Xeon), summing to 17 min.", "Together these used 48 vCPU-hours.", "These runs were for 5 cuts of its faces together."]}}